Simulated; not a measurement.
{"formula": "RbH3P2O6", "space_group": "P-1", "property": "large polarons", "method": {"name": "r²SCAN, by Fröhlich's model and Feynman's solution of it, from the band masses, the Born charges and the vibrations at Γ", "program": "dft", "known_error": "In our tests on six simple semiconductors and halides, the electrons' coupling lay within 20% of the value that follows from measurements in five (listed by Devreese, arXiv:cond-mat/0004497) and was half of it in CuCl (whose measured phonon we took from memory), and holes, edges of d or f bands and compounds of Pb, Bi or Po weren't tested."}, "notes": ["Masses are in electron masses, at the polar phonons' energy from each band edge, and α is the Fröhlich coupling. The model leaves out short-range forces, which can trap a carrier whatever its α.", "Here k is in the reciprocal vectors of the cell that is given.", "The remaining notes are on the crystal's structure and ground state.", "The gap in r²SCAN is typically 20 to 30% too narrow, by our tests."], "caution": "Some of these results are doubtful; see the notes after them.", "structure": {"cell": {"a": 7.286, "b": 7.375, "c": 7.625, "alpha": 89.74, "beta": 64.16, "gamma": 62.88}, "sites": [["Rb", "2i", 0.0365, 0.3159, 0.2742], ["H", "2i", 0.1001, 0.8056, 0.2789], ["H", "2i", 0.3427, 0.2298, 0.8391], ["H", "2i", 0.4518, 0.7066, 0.6674], ["P", "2i", 0.3337, 0.0333, 0.63], ["P", "2i", 0.4657, 0.5672, 0.1461], ["O", "2i", 0.1326, 0.205, 0.6125], ["O", "2i", 0.2566, 0.8011, 0.2109], ["O", "2i", 0.3159, 0.4305, 0.8844], ["O", "2i", 0.3261, 0.8268, 0.6334], ["O", "2i", 0.3502, 0.0856, 0.8185], ["O", "2i", 0.3835, 0.447, 0.2943]], "relaxed_in": "r²SCAN", "starting_structure": "a calculated one from the Materials Project"}, "values": {"electron_frohlich_coupling": 8.21, "electron_polaron_binding_meV": null, "electron_polaron_mass_m_e": null, "hole_frohlich_coupling": null, "hole_polaron_binding_meV": null, "hole_polaron_mass_m_e": null, "mean_longitudinal_polar_phonon_meV": 64}, "ground_state": {"method": "r²SCAN", "program": "dft", "energy_above_hull_meV_per_atom": 42, "magnetic_order": "none"}, "notes_on_the_results": {"notes": ["ε∞ is 2.37 and ε₀ is 7.95, and 1/ε∞ − 1/ε₀, as a mean over directions, is 0.292. The longitudinal polar modes that screen most lie between 10 and 278 meV. One mean stands for them only roughly.", "Electrons, at Γ: the conductivity mass is 2.3, and α uses ⟨√m⟩² = 2.8. Summed over the polar modes, α is 8.21, and with a mean phonon of 64 meV the length √(ħ/2mω) is 4.7 Å. The polaron is bound by 639 meV, and its mass is 270. With the band's anisotropy, the coupling is taken to add to the polaron's mass as α = 10.03 would in a round band. By direction and band, the masses run from about 1.2 to 9.1 or more, so one mass stands for them only roughly. The polaron's binding and mass count as no value, since so strongly coupled a carrier may well trap itself and hop, which a large polaron's model doesn't describe.", "Holes, at the zone-boundary point k = (0, 0, 0.5): the conductivity mass is 7.8, and α uses ⟨√m⟩² = 13. Summed over the polar modes, α is 17.67, and with a mean phonon of 64 meV the length √(ħ/2mω) is 2.2 Å. The polaron is bound by 2320 meV, and its mass is 59000. With the band's anisotropy, the coupling is taken to add to the polaron's mass as α = 25.32 would in a round band. By direction and band, the masses run from about 2.9 to 59 or more, so one mass stands for them only roughly. The polaron's binding and mass are unsure, since so strongly coupled a carrier may well trap itself and hop, which a large polaron's model doesn't describe. None of these numbers for the holes counts as a value, since in r²SCAN another valley at the zone-boundary point k = (0, 0.5, 0), or a flat stretch of the band, lies within 0.05 eV of their edge, and the model leaves that out."]}, "run_times": {"this_property": ["r²SCAN DFPT Γ-point phonons, permittivity and Born charges with their ground state (24 atoms, 36 k-points, further k-points of its own for the field's response): 47 s on 16 vCPUs (AMD EPYC).", "r²SCAN single point with band energies, 4 runs (24 atoms, 36 k-points): from 5 s (bands at 22 k-points) to 13 s (bands at 189 k-points) on 16 vCPUs (AMD EPYC), summing to 36 s.", "Together these used 22 vCPU-minutes."]}}